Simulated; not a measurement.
{"formula": "TaW5", "space_group": "C2/m", "property": "orbital make-up of the electronic states", "method": {"name": "r²SCAN, with Löwdin's projections of the states", "program": "our DFT code", "known_error": "In our tests on 61 crystals, our DFT code and VASP agreed within 0.05 eV on a centre and 1 point on a share nine times in ten, but another choice of orbitals often changes a share by 10 to 60% of itself, and typically moves a centre by 0.1 eV, or by 0.3 for an early metal's d and 0.7 for a metal's p."}, "notes": ["Our DFT code projects the states on free atoms' orbitals, made orthogonal by Löwdin's method, and our own script averages over energy, so counts and shares are approximate.", "A shell's centre is the mean energy of the middle 80% of its filled states, over all its element's atoms, and its marks are the means around their 10% and 90% points. Its count includes its share of the bonds, so a formally empty shell has one too.", "Energies are from the Fermi level, and states are counted down to −17 eV. A shell may have gaps between its marks, so its centre is a mean and needn't be a level. Weight in a distant band can pull a mark far out, and the centre too.", "Densities of states are of both spins, and are converged to about 5%, except beside narrow peaks and in dips. Those at the Fermi level are averaged over about 0.1 eV, so beside a steep edge they take in its tail.", "The rest of the states lies in shells that aren't named, such as most elements' outer s, or in no orbital, as between the atoms. Most metals' empty p shells aren't projected on, so their neighbours' counts and shares take in part of that weight.", "These states are calculated without spin–orbit coupling, which would split Ta 5d and W 5d."], "values": {"filled_shells": {"Ta 5d": {"electrons_per_atom": 4.0, "centre_eV": -2.69, "lower_mark_eV": -5.1, "upper_mark_eV": -1.0}, "W 5d": {"electrons_per_atom": 4.9, "centre_eV": -2.9, "lower_mark_eV": -5.1, "upper_mark_eV": -1.1}}, "states_at_the_fermi_level_per_eV_per_atom": 0.34, "mean_states_per_eV_per_atom_in_ranges_from_the_fermi_level": {"−1.5 to 0 eV": 0.69, "−0.3 to 0 eV": 0.32, "0 to 0.3 eV": 0.35, "0 to 1.5 eV": 0.52}, "shares_at_the_fermi_level_percent": {"W 5d": 65, "Ta 5d": 14, "the rest": 22}, "states_at_the_fermi_level_per_eV_per_atom_of_its_element": {"Ta 5d": 0.28, "W 5d": 0.27}}, "structure": {"cell": {"a": 10.085, "b": 3.185, "c": 6.377, "beta": 108.45}, "sites": [["Ta", "2a", 0, 0, 0], ["W", "2c", 0, 0, 0.5], ["W", "4i", 0.3319, 0, 0.1685], ["W", "4i", 0.3314, 0, 0.6633]], "relaxed_in": "r²SCAN", "starting_structure": "a calculated one from the Alexandria database"}, "ground_state": {"method": "r²SCAN", "program": "our DFT code", "energy_above_hull_meV_per_atom": 0, "magnetic_order": "none"}, "notes_on_the_results": {"notes": ["Within 1.5 eV of the Fermi level the density of states, per eV and atom and averaged over about 0.1 eV, is highest (1.44) at the lower end of that range. Within 1.5 eV of the Fermi level it is lowest (0.31) at −0.25 eV."]}, "run_times": {"this_property": ["Our DFT code, r²SCAN single point with density of states (6 atoms, 864 k-points, 5,324-point k-mesh for the density of states): 27 s on 16 vCPUs (AMD EPYC)."]}}